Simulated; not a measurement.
{"formula": "Fr2NaEuI6", "space_group": "Fm-3m", "property": "Mössbauer parameters", "of": {"nucleus": "151Eu"}, "method": {"name": "r²SCAN+rVV10", "program": "dft", "known_error": "In our tests its isomer shifts missed 26 measured ones by 1.3 mm/s on average, of a range of 14."}, "notes": ["The parameters are for atoms at rest. Velocities are for the γ ray of 21.54 keV. The coupling is eQVzz, for the ground level's tabulated quadrupole moment Q of +903 mb (Stone, IAEA, INDC(NDS)-0833, 2021).", "The isomer shift is against EuF₃, from the density at the nucleus by a straight line that is fitted to the measured shifts of 26 sites. It spreads the shifts of Eu(II) about half as widely again as they are measured. For Eu(III) it has held only in oxides and a fluoride. Beside Cl and Br, r²SCAN left that ion partly divalent, and its shift 4 mm/s too low. We haven't compared this nucleus's calculated couplings with measured ones.", "Spin–orbit coupling is left out, which can move the gradients at and beside Eu and I. In our tests it moved some heavy elements' by next to nothing, and Bi's in Bi₂Se₃ by over half.", "The gradients are those of the magnetic state, whose order, uneven filling of the orbitals or slight distortion can give a site a gradient or an asymmetry that the structure's symmetry forbids.", "In a metal, Eu that is really trivalent or of intermediate valence can come out too nearly divalent, with a shift that is several mm/s too low.", "The remaining notes are on the crystal's structure and ground state.", "Nearly all the compounds of Fr from which the hull is built are copies of like elements' compounds, so a missing competing phase is likelier than usual.", "r²SCAN can make the volume of a compound of divalent Eu 5% too small."], "caution": "The crystal's structure or ground state is in some doubt; see the notes after the results.", "structure": {"cell": {"a": 12.242}, "sites": [["Fr", "8c", 0.25, 0.25, 0.25], ["Na", "4a", 0, 0, 0], ["Eu", "4b", 0.5, 0.5, 0.5], ["I", "24e", 0.2491, 0, 0]], "relaxed_in": "r²SCAN+rVV10", "starting_structure": "a guess, made by putting other elements into another crystal's structure, with its cell estimated from like compounds, by learned potentials and a fit to DFT's volumes"}, "values": {"sites": {"Eu": {"isomer_shift_mm_per_s": -3.8, "quadrupole_coupling_mm_per_s": null}}}, "ground_state": {"method": "r²SCAN+rVV10", "program": "dft", "energy_above_hull_meV_per_atom": 17, "magnetic_order": "ferromagnetic", "kind_of_order_is_decided_in_this_method": false}, "notes_on_the_results": {"notes": ["At Eu the calculation gives a quadrupole coupling eQVzz of +0.11 mm/s, from Vzz = +0.088 along ⟨111⟩ and η = 0, with Vzz in 10²¹ V/m².", "No quadrupole coupling is given as a value, since the f shell isn't half full, and this calculation can't be relied on for which of its orbitals are filled.", "No hyperfine field is given, since in our tests at Eu and Gd its contact part was 3 to 8 times the whole measured field.", "The structure's symmetry would allow no gradient at Eu, but the calculated crystal lies slightly off that symmetry, by too little to be shown.", "The remaining notes are on the crystal's structure and ground state.", "The magnetic order is undecided, since the lowest states are too close to rank with confidence.", "A distortion to a lower symmetry strains the crystal by up to 1.5%, which is averaged out in the structure that is given.", "r²SCAN puts europium's filled 4f states too high, which often closes a gap, and then makes its magnetic order unreliable. In that functional the crystal's electrons nearly fill whole bands, so the real one may well be a semiconductor.", "r²SCAN+rVV10 can choose the wrong magnetic order in a metal."]}, "run_times": {"this_property": ["r²SCAN+rVV10 single point with electric field gradients, 2 runs (10 atoms, spin-polarised): 2.3 min (432 k-points) and 5.9 min (1,024 k-points) on 16 vCPUs (Intel Xeon)."]}}